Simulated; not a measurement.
{"formula": "MgSc2HfS6", "space_group": "R3", "property": "electric field gradients and quadrupole couplings", "method": {"name": "r²SCAN", "program": "our DFT code", "known_error": "In our tests on 74 crystals, 83 quadrupole couplings of various elements lay typically 10% from the measured ones, and within 25% four times in five, though small ones can be far off."}, "notes": ["The gradients are for atoms at rest. Vzz is the tensor's principal value of largest size. A coupling is the size of eQVzz/h, for the isotope's tabulated quadrupole moment Q (Stone, IAEA, INDC(NDS)-0833, 2021). A site's number counts its element's sites in the structure's order.", "Spin–orbit coupling is left out, which can move the gradients at and beside Hf. In our tests it moved some heavy elements' by next to nothing, and Bi's in Bi₂Se₃ by over half.", "The remaining notes are on the crystal's structure and ground state.", "The gap in r²SCAN is typically 20 to 30% too narrow, by our tests."], "values": {"sites": {"Mg": {"Vzz_1e21_V_per_m2": 0.177, "asymmetry": 0.0, "isotope": "25Mg", "quadrupole_coupling_size_MHz": 0.85, "highest_NQR_line_MHz": 0.255}, "Sc1": {"Vzz_1e21_V_per_m2": -0.2, "asymmetry": 0.0, "Vzz_axis": "along c", "isotope": "45Sc", "quadrupole_coupling_size_MHz": 1.07, "highest_NQR_line_MHz": 0.23}, "Sc2": {"Vzz_1e21_V_per_m2": 0.013, "asymmetry": 0.0, "Vzz_axis": "along c", "isotope": "45Sc", "quadrupole_coupling_size_MHz": 0.071, "highest_NQR_line_MHz": 0.015}, "Hf": {"Vzz_1e21_V_per_m2": -1.72, "asymmetry": 0.0, "isotope": "177Hf", "quadrupole_coupling_size_MHz": 140, "highest_NQR_line_MHz": 30.0}, "S1": {"Vzz_1e21_V_per_m2": -2.75, "asymmetry": 0.44, "isotope": "33S", "quadrupole_coupling_size_MHz": 4.61, "highest_NQR_line_MHz": 2.38}, "S2": {"Vzz_1e21_V_per_m2": -3.34, "asymmetry": 0.26, "isotope": "33S", "quadrupole_coupling_size_MHz": 5.61, "highest_NQR_line_MHz": 2.83}}}, "structure": {"cell": {"a": 6.434, "c": 17.585}, "sites": [["Mg", "3a", 0, 0, 0], ["Sc", "3a", 0, 0, 0.195], ["Sc", "3a", 0, 0, 0.6977], ["Hf", "3a", 0, 0, 0.5061], ["S", "9b", 0.009, 0.3179, 0.1008], ["S", "9b", 0.0296, 0.6725, 0.2673]], "relaxed_in": "r²SCAN", "starting_structure": "a calculated one from the Alexandria database"}, "ground_state": {"method": "r²SCAN", "program": "our DFT code", "energy_above_hull_meV_per_atom": 51, "magnetic_order": "none"}, "repeats": [{"of": "a calculation of field gradients", "report": ["Electric field gradients at Sc, by VASP in r²SCAN, for the crystal at rest. Vzz is the tensor's principal value of largest size, in 10²¹ V/m², and η its asymmetry. C_Q is the size of eQVzz/h, for ⁴⁵Sc, which has spin 7/2 and Q = −220 mb. Every atom is held where it was in our DFT code's calculation of the field gradients.", "Sc1: Vzz = −0.20 along c and η = 0, so ⁴⁵Sc has C_Q = 1.07 MHz and its highest NQR line at 0.229 MHz.", "Sc2: Vzz = +0.024 along c and η = 0, so ⁴⁵Sc has C_Q = 0.127 MHz and its highest NQR line at 0.027 MHz.", "Of these sites Sc1 counts, since its gradient is the largest.", "Vzz at other sites: Mg +0.21, Hf −1.44, S1 −2.42, S2 −3.02.", "Spin–orbit coupling is left out, which can move the gradients at and beside Hf.", "In our tests in r²SCAN, gradients of under 10²¹ V/m² differed between the two codes by 0.09 × 10²¹ or more at one site in ten.", "The number of sites follows from the structure, which the repeat holds, so it isn't checked."]}], "run_times": {"this_property": ["Our DFT code, r²SCAN single point with electric field gradients (10 atoms, 6×6×6 k-mesh): 24 s on 4 vCPUs (AMD EPYC)."]}}